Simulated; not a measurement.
{"formula": "Ag4Zn8In", "space_group": "Pmm2", "property": "optical response and colour of a metal", "method": {"name": "r²SCAN", "program": "dft", "known_error": "In our tests on 21 metals, its reflectance near 633 nm missed the measured one by 4 percentage points in the median, but by 19 to 28 in copper, TiN and AuAl₂, and in an earlier test by 38 in VN."}, "notes": ["The spectrum is that of independent particles, without local fields or spin–orbit coupling. The free electrons' damping isn't calculated, but taken as 0.1 eV. The transitions between bands are smeared by 0.1 eV, and their lifetimes, which would smooth peaks and dips, are left out.", "A reflectance is a flat surface's at normal incidence, and the colour is that of its mirror reflection in daylight. They and ε are means over polarisations. The film is free-standing and has that mean ε, and the sunlight is AM1.5G. The sphere is far smaller than the wavelength, and a value for a range is a mean over photon energy. The dip is the lowest clear local minimum from 390 to 750 nm, and its place is only rough.", "r²SCAN puts the filled d bands of Ag too high, so any transitions from them begin too low, in a true metal by some tenths of an eV.", "The lowest plasmon is taken as the first energy at which ε₁ rises through zero with an ε₂ under 2, or under 5 if that zero is sharp. The strongest peak of energy loss can lie far higher. Over 8 eV ε₁ often grazes zero, so the plasmon can be many eV wide, and another zero could have counted. Its energy hasn't been tested against measurement."], "structure": {"cell": {"a": 2.824, "b": 4.352, "c": 17.31}, "sites": [["Ag", "1a", 0, 0, 0], ["Ag", "1b", 0, 0.5, 0.1876], ["Ag", "1c", 0.5, 0, 0.4221], ["Ag", "1d", 0.5, 0.5, 0.6214], ["Zn", "1a", 0, 0, 0.2836], ["Zn", "1a", 0, 0, 0.5579], ["Zn", "1b", 0, 0.5, 0.4723], ["Zn", "1b", 0, 0.5, 0.8991], ["Zn", "1c", 0.5, 0, 0.1414], ["Zn", "1c", 0.5, 0, 0.8617], ["Zn", "1d", 0.5, 0.5, 0.0467], ["Zn", "1d", 0.5, 0.5, 0.3268], ["In", "1a", 0, 0, 0.7193]], "relaxed_in": "r²SCAN", "starting_structure": "a calculated one from the Alexandria database"}, "values": {"unscreened_plasma_energy_of_free_electrons_eV": 6.84, "least_unscreened_plasma_energy_over_polarisations_eV": 5.73, "polarisation_of_plasmon_and_onset": "along b", "lowest_plasmon_eV": 10.63, "interband_onset_eV": null, "reflectance_percent": {"450 nm": 72, "550 nm": 70, "633 nm": 71, "650 nm": 72}, "permittivity_at_633_nm": {"ε1": -15, "ε2": 19}, "dip_in_reflectance": {"wavelength_nm": 600, "reflectance_percent": 69}, "interband_ε2": {"0.5 eV": 142, "0.75 eV": 80, "1 eV": 40, "1.25 eV": 24, "1.5 eV": 19, "2 eV": 18, "3 eV": 11, "5 eV": 2.6}, "plasmonic_quality_−ε1/ε2_at_633_nm": 0.81, "colour_CIELAB": {"L*": 87, "a*": 0, "b*": -1, "C*": 1}, "sunlight_absorbed_by_an_opaque_piece_percent": 21, "daylight_through_a_10_nm_film_percent": 19, "width_of_hyperbolic_range_eV": 0.0, "absorption_of_a_small_sphere_in_water_um2_per_um3": {"400 to 700 nm": 12, "700 to 1350 nm": 2.5}, "mean_interband_ε2_from_800_to_2500_nm": 54}, "ground_state": {"method": "r²SCAN", "program": "dft", "energy_above_hull_meV_per_atom": 51, "magnetic_order": "none"}, "notes_on_the_results": {"notes": ["The free electrons' plasma energy is 6.84 eV (7.2 along a, 7.5 along b and 5.7 along c). The plasmon is given for light polarised along b, where the crystal conducts best. With the transitions between bands, the lowest plasmon lies at 10.63 eV, where that polarisation's ε₁ rises through zero and ε₂, with the free electrons' part, is 1.4.", "For light polarised along b, the ε₂ of the transitions between bands is already over 1 at 0.3 eV, the lowest energy that is looked at, so no onset is given. A clear window, in which it stays under 1 just above the plasmon, is looked for only where the plasmon lies under 5 eV.", "At 633 nm, by axis, ε is −19 + 19i along a, −9.0 + 16i along b and −18 + 22i along c. Depending on the polarisation, it reflects 75% along a, 64% along b and 73% along c, a contrast of 12 points by the unrounded values.", "The absorption of a small sphere of it in water has no strong, clear peak between 0.5 and 5 eV, but rises to 201 μm² per μm³ by 5 eV. The sphere's plasmon needs ε₁ near −3.5 and a small ε₂."]}, "run_times": {"this_property": ["r²SCAN single point with independent-particle optics (13 atoms, 288 k-points, 144-point k-mesh for the optics, 159 bands, k·p interpolation between the k-points): 3.1 min on 4 vCPUs (Intel Xeon)."]}}